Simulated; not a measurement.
{"formula": "SrSn2Se4", "space_group": "Fdd2", "property": "the gap and the moments in a hybrid functional", "method": {"name": "a hybrid functional, starting from the crystal as relaxed in r²SCAN+rVV10", "program": "dft", "settings": {"hybrid": "PBE0"}, "run_in": "PBE0", "as_run": ["The DFT code calculated the crystal as relaxed in r²SCAN+rVV10, with no atom moved, in PBE0, which has 25% exact exchange at every range, with the rest of exchange and correlation from PBE."], "in_general": "Bands and any moments are made self-consistent in the hybrid from the ground state's magnetic order, with atoms held and without spin–orbit coupling. The less a crystal screens, the more exact exchange it needs. In our tests against 125 nonmagnetic solids' measured gaps, HSE06 was mostly nearer where PBE0 gave under 5 eV, which averaged 0.5 too wide. PBE0 was nearer above. Beyond 6.5 eV both fell short. The DFT code gives the levels and the moments, and our own scripts find the band edges among them."}, "notes": ["The DFT code calculated the crystal as relaxed in r²SCAN+rVV10, with no atom moved, in PBE0, which has 25% exact exchange at every range, with the rest of exchange and correlation from PBE."], "values": {"band_gap_by_PBE0_in_eV": 2.52}, "structure": {"cell": {"a": 21.085, "b": 21.079, "c": 15.098}, "sites": [["Sr", "8a", 0, 0, 0], ["Sr", "8a", 0, 0, 0.4777], ["Sr", "16b", 0.0031, 0.2465, 0.9911], ["Sn", "16b", 0.0575, 0.1259, 0.1938], ["Sn", "16b", 0.0856, 0.3764, 0.2714], ["Sn", "16b", 0.1064, 0.3744, 0.7759], ["Sn", "16b", 0.1126, 0.1247, 0.7525], ["Se", "16b", 0.0376, 0.3744, 0.5915], ["Se", "16b", 0.0249, 0.1221, 0.8676], ["Se", "16b", 0.0147, 0.1274, 0.3503], ["Se", "16b", 0.0299, 0.3763, 0.0771], ["Se", "16b", 0.1099, 0.2228, 0.6539], ["Se", "16b", 0.1101, 0.028, 0.6511], ["Se", "16b", 0.1191, 0.2224, 0.1422], ["Se", "16b", 0.1191, 0.0288, 0.1432]], "relaxed_in": "r²SCAN+rVV10", "starting_structure": "a measured one from the Crystallography Open Database"}, "notes_on_the_results": {"notes": ["Band gap (PBE0): 2.52 eV, indirect, from a point near k = (0.28, 0, 0.32) to a point near k = (0, 0, 0.39). At their nearest, the two edges' k-points lie 0.09 Å⁻¹ apart. The least direct gap is 2.55 eV, at a point near k = (0, 0, 0.33). r²SCAN+rVV10's own gap is 1.50 eV, and its least direct gap is 1.53 eV. Here k is in the reciprocal axes of the conventional cell."]}, "run_times": {"this_calculation": ["PBE0 single point with band energies (56 atoms, 4 k-points, bands at 3 k-points): 10 min on 32 vCPUs (AMD EPYC)."]}}